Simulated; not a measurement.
{"formula": "MgMnAu2O6", "space_group": "C2/c", "property": "orbital make-up of the electronic states", "method": {"name": "r²SCAN+U (U = 1.7 eV on Mn), with Löwdin's projections of the states", "program": "our DFT code", "known_error": "In our tests on eleven compounds of Cr to Ni, VASP's U, which acts on other orbitals than our DFT code's, gave the d states 1 to 9 points more of the valence edge, in one made the lowest empty state another band's, and moved the d states' centre up by up to 0.4 eV and the anion's p down by up to 0.6 in the five where those were compared, while another choice of orbitals often changes a share by 10 to 60% of itself."}, "notes": ["Our DFT code projects the states on free atoms' orbitals, made orthogonal by Löwdin's method, and our own script averages over energy, so counts and shares are approximate.", "A shell's centre is the mean energy of the middle 80% of its filled states, over all its element's atoms, and its marks are the means around their 10% and 90% points. Its count includes its share of the bonds, so a formally empty shell has one too.", "What a shell has below the lowest energy that is counted, as in the 2s bands of N, O and F, is left out, so its count can be short.", "Energies are from the valence-band top, and states are counted down to −12 eV. A shell may have gaps between its marks, so its centre is a mean and needn't be a level. Weight in a distant band can pull a mark far out, and the centre too.", "The U lowers the filled states of the shell that it acts on and raises the empty ones, so these figures depend on its size.", "The shares of the highest filled and the lowest empty state are means over any states that are degenerate with them. Those within 0.3 eV can differ, since a flatter band nearby can outweigh that state.", "The rest of the states lies in shells that aren't named, such as most elements' outer s, or in no orbital, as between the atoms. Most metals' empty p shells aren't projected on, so their neighbours' counts and shares take in part of that weight.", "These states are calculated without spin–orbit coupling, which would split Au 5d.", "The remaining notes are on the crystal's structure and ground state.", "In our tests on oxides, the gap in r²SCAN with a U missed measured ones by 0.5 eV on average, and was about as often too wide as too narrow.", "r²SCAN+U can choose the wrong magnetic order, or give one to a crystal that really has none."], "values": {"filled_shells": {"Mn 3d": {"electrons_per_atom": 4.8, "centre_eV": -3.89, "lower_mark_eV": -6.4, "upper_mark_eV": -1.1}, "Au 5d": {"electrons_per_atom": 8.8, "centre_eV": -3.94, "lower_mark_eV": -6.8, "upper_mark_eV": -1.3}, "O 2p": {"electrons_per_atom": 5.0, "centre_eV": -3.37, "lower_mark_eV": -6.6, "upper_mark_eV": -0.7}}, "shares_within_0.3_eV_of_the_valence_band_top_percent": {"O 2p": 73, "Au 5d": 17, "Mn 3d": 8, "the rest": 2}, "shares_within_0.3_eV_of_the_conduction_band_bottom_percent": {"O 2p": 41, "Au 5d": 33, "Mn 3d": 17, "the rest": 9}, "shares_of_the_highest_filled_state_percent": {"O 2p": 74, "Au 5d": 18, "Mn 3d": 6, "the rest": 2}, "shares_of_the_lowest_empty_state_percent": {"O 2p": 41, "Au 5d": 33, "Mn 3d": 17, "the rest": 9}}, "structure": {"cell": {"a": 10.067, "b": 9.324, "c": 5.038, "beta": 97.16}, "sites": [["Mg", "4e", 0, 0.0781, 0.25], ["Mn", "4e", 0, 0.7344, 0.25], ["Au", "8f", 0.2338, 0.3436, 0.2454], ["O", "8f", 0.1022, 0.3986, 0.9401], ["O", "8f", 0.1052, 0.0966, 0.9257], ["O", "8f", 0.1147, 0.2289, 0.4701]], "relaxed_in": "r²SCAN+U (U = 1.7 eV on Mn)", "starting_structure": "a calculated one from the Alexandria database"}, "ground_state": {"method": "r²SCAN+U", "program": "our DFT code", "energy_above_hull_meV_per_atom": 166, "magnetic_order": "antiferromagnetic"}, "run_times": {"this_property": ["Our DFT code, r²SCAN+U single point with density of states (40 atoms, 48 k-points, 392-point k-mesh for the density of states, spin-polarised): 4.3 min on 16 vCPUs (AMD EPYC)."]}}